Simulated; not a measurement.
{"formula": "CsNb6I11", "space_group": "P6_322", "property": "Bader charges", "method": {"name": "r²SCAN+rVV10, with Bader's analysis of the density", "program": "our DFT code", "known_error": "In our tests on over 100 crystals, our DFT code's and VASP's mean charges of an element differed by 0.01 e in the median, and by about 0.3 e at most, in perchlorates, where our DFT code's match a calculation with all the electrons."}, "notes": ["Sites are numbered by element in the order of the structure's list, and are given only where an element's atoms differ by 0.05 e or more.", "A Bader charge is not an oxidation state: in a salt it's usually smaller, and in an alloy it also counts how the atoms share the space.", "Our own script averages the atoms' charges, and gives any maximum of the density on a bond between two like atoms of a non-metal or metalloid to those atoms.", "The values leave out spin–orbit coupling.", "The remaining notes are on the crystal's structure and ground state.", "Without a U, the gap in r²SCAN+rVV10 of a compound with moments on an open d shell can be several times too narrow.", "r²SCAN+rVV10 can choose the wrong magnetic order, or give one to a crystal that really has none."], "caution": "The crystal's structure or ground state is in some doubt; see the notes after the results.", "values": {"mean_charges_e": {"Cs": 0.86, "Nb": 0.88, "I": -0.56}, "charges_of_unlike_sites_e": {"I1": -0.49, "I2": -0.65, "I3": -0.53}, "mean_basin_volumes_Å3": {"Cs": 43.0, "Nb": 16.3, "I": 44.3}}, "structure": {"cell": {"a": 11.031, "c": 11.993}, "sites": [["Cs", "2b", 0, 0, 0.25], ["Nb", "12i", 0.1912, 0.5187, 0.348], ["I", "4f", "1/3", "2/3", 0.5476], ["I", "6g", 0.715, 0, 0], ["I", "12i", 0.0221, 0.3651, 0.1589]], "relaxed_in": "r²SCAN+rVV10", "starting_structure": "a measured one from the Crystallography Open Database"}, "ground_state": {"method": "r²SCAN+rVV10", "program": "our DFT code", "energy_above_hull_meV_per_atom": 0, "magnetic_order": "antiferromagnetic"}, "notes_on_the_results": {"notes": ["The remaining notes are on the crystal's structure and ground state.", "In its magnetic order, a distortion strains the crystal by up to 0.3% and shifts atoms by up to 0.04 Å, which is averaged out in the structure that is given."]}, "run_times": {"this_property": ["Our DFT code, r²SCAN+rVV10 single point with Bader charges (36 atoms, 36 k-points, spin-polarised): 11 min on 16 vCPUs (Intel Xeon)."]}}